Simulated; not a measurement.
{"formula": "C6H14MgN8O14", "space_group": "P-1", "property": "refractive index and optical absorption", "method": {"name": "r²SCAN+rVV10 by independent particles, moved to HSE06's gap, without excitons, local fields, phonons or spin–orbit coupling", "program": "dft", "known_error": "In our tests on three crystals of molecules or rare-gas atoms the refractive index was 6 to 9% too high, partly because their relaxed cells are denser than the measured ones."}, "notes": ["Local fields, which are strong in a molecule or a molecular ion, would lower the index most along its bonds, and can halve the birefringence, though they hardly changed a carbonate's.", "The onsets rest on HSE06's gap, which is too narrow in such crystals, and leave out excitons, which lower a real edge and so take back much of that error, or reverse it. In our two tests, that gap lay 0.3 and 0.4 eV above the measured edge of absorption.", "The remaining notes are on the crystal's structure and ground state.", "In a crystal of molecules, the gap in r²SCAN+rVV10 was typically 35 to 45% narrower than by G₀W₀ in our tests."], "caution": "The crystal's structure or ground state is in some doubt; see the notes after the results.", "values": {"refractive_index_at_long_wavelengths": 1.76, "electronic_permittivity": 3.11, "refractive_index_at_589_nm": 1.84, "refractive_index_at_589_nm_by_polarisation": {"at 35° from b": 1.48, "at 38° from a": 1.97, "at 18° from c": 2.02}, "birefringence_at_long_wavelengths": 0.46, "birefringence_at_589_nm": 0.548, "abbe_number": 12, "onset_of_direct_absorption_at_1_per_μm_eV": 3.46, "onset_above_band_gap_eV": 0.08, "onset_of_direct_absorption_at_10_per_μm_eV": 3.64, "direct_absorption_at_589_nm_per_μm": 0, "efficiency_of_an_ideal_solar_cell_0.5_μm_thick_by_direct_absorption_percent": 1.4}, "structure": {"cell": {"a": 6.138, "b": 7.788, "c": 8.955, "alpha": 76.14, "beta": 80.4, "gamma": 78.33}, "sites": [["Mg", "1a", 0, 0, 0], ["C", "2i", 0.2832, 0.6735, 0.4629], ["C", "2i", 0.3498, 0.6729, 0.6042], ["C", "2i", 0.4605, 0.2405, 0.44], ["O", "2i", 0.0662, 0.5427, 0.7531], ["O", "2i", 0.1512, 0.218, 0.9691], ["O", "2i", 0.1016, -0.0102, 0.7701], ["O", "2i", 0.1626, 0.1167, 0.4218], ["O", "2i", 0.2878, 0.8289, 0.0596], ["O", "2i", 0.3513, 0.5502, 0.8637], ["O", "2i", 0.3868, 0.1948, 0.2129], ["N", "2i", 0.2518, 0.5856, 0.7495], ["N", "2i", 0.3277, 0.1822, 0.3523], ["N", "2i", 0.4219, 0.7527, 0.3469], ["N", "2i", 0.4226, 0.1936, 0.5941], ["H", "2i", -0.0079, 0.0281, 0.3001], ["H", "2i", 0.0868, 0.3371, 0.9164], ["H", "2i", 0.1456, 0.6194, 0.4413], ["H", "2i", 0.2088, 0.0657, 0.7074], ["H", "2i", 0.2268, 0.2314, 0.0512], ["H", "2i", 0.3599, 0.8006, 0.1557], ["H", "2i", 0.3703, 0.7528, 0.9917]], "relaxed_in": "r²SCAN+rVV10", "starting_structure": "a measured one from the Crystallography Open Database"}, "ground_state": {"method": "r²SCAN+rVV10", "program": "dft", "energy_above_hull_meV_per_atom": 464, "magnetic_order": "none"}, "notes_on_the_results": {"notes": ["Every transition is moved up by 0.86 eV, which makes the least direct gap 3.46 eV, as in HSE06. The band gap in HSE06 is 3.38 eV, and without phonons nothing is absorbed between the two.", "The transition across r²SCAN+rVV10's least direct gap, at Γ, is forbidden or nearly so: its Kane energy 2|p|²/m is under 0.01 eV. The first transition at that point whose mean Kane energy is 1 eV or more lies 1.83 eV higher.", "Some polarisation reaches 1 per μm at 3.46 eV, and at 3.59 eV all of them do, a spread of 0.13 eV. The first polarisation lies at 37° from a and the last at 49° from b, 89° apart.", "Up to 10 eV, the mean ε₂, smoothed by 0.1 eV, has 5 peaks, of which the lowest in energy and the most prominent are 4.1 at 3.9 eV, 3.4 at 5.2 eV, 1.5 at 6.1 eV and 2.3 at 7.5 eV.", "The remaining notes are on the crystal's structure and ground state.", "The crystal's relaxation moved far from the starting structure."]}, "run_times": {"this_property": ["HSE06 single point with band energies (43 atoms, 24 k-points, bands at 5 k-points): 28 s on 16 vCPUs (AMD EPYC).", "r²SCAN+rVV10 single point with independent-particle optics (43 atoms, 48 k-points, 12-point k-mesh for the optics, 187 bands, k·p interpolation between the k-points): 37 s on 16 vCPUs (AMD EPYC).", "r²SCAN+rVV10 single point with independent-particle optics (43 atoms, 48 k-points, 1 k-point for the optics, 60 empty bands): 29 s on 16 vCPUs (AMD EPYC).", "Together these used 25 vCPU-minutes."]}}